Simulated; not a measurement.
{"material": "amorphous Ta₀.₈Si₀.₂O₁.₄₆N₀.₆₃ on Si", "family": "amorphous insulators on silicon, germanium and other cubic channels", "design": {"channel": "Si", "host": "Ta", "guest": "Si", "share": 0.2, "nitrogen": 0.3}, "what": "one periodic stack of amorphous Ta₀.₈Si₀.₂O₁.₄₆N₀.₆₃ and Si(001), with two interfaces", "formula": "Ta28N26O61Si95", "method": "A stack is periodic, with two abrupt interfaces on Si(001), and has no native oxide, interlayer, hydrogen or fixed charge. The insulator has just enough extra anions to take the electrons of the faces' cut bonds. The insulator was melted and quenched between the faces by the learned potential PET-MAD, with every mass set to 25 u, under restraints that keep the channel whole, its back bonds free of anions, the anions apart and the film unpolarised. Then r²SCAN relaxed it for up to about eight steps at one k-point, with the channel's inner planes held, and lined up the two sides by the potentials at their atoms. The insulator's edges are medians over 6 cells of the glass alone, which PET-MAD quenched and r²SCAN relaxed. They are from PBE0 with 1/ε∞ of exact exchange, in one snapshot of PET-MAD's zero-point and 300 K vibrations. The channel's edges are HSE06's at r²SCAN's lattice, with the valence edge raised as spin–orbit coupling raises r²SCAN's. The code is our DFT code, but for the channel's lattice and spin–orbit shift and the glass's ε∞, which are VASP's.", "check_against_measurements": {"summary": "This method failed its check, against internal photoemission from one group on 12 channels and photoemission from seven groups on silicon. Between channels, a change in the insulator's conduction edge over the channel's valence edge was 0.68 eV off (root mean square), where 0.5 was allowed and predicting no change gives 0.70. A change of insulator was 0.69 eV off for electrons, against 0.64, and 0.87 for holes, against 0.92. Without silica, both were about twice as far off as predicting no change. Against internal photoemission, the conduction edges of insulators other than silica lay 0.5 eV too low on silicon, on average, and 0.5 eV too high on germanium. Barriers for holes were 0.7 eV too high on average, and Al₂O₃'s and HfO₂'s on silicon 0.9 to 2.3 eV too high. Nine of the alloy channels weren't compared, SiGe among them. The channel's gap, which the barrier for electrons subtracts, is unchecked, as are the density, the permittivity and the bonds.", "properties": {}}, "caveats": ["The potential feels no long-range field, and it sets where the ions near the interface end up, and so the interface's dipole. Melting eight pairs again in r²SCAN moved their mean barriers by up to 0.7 eV, and the standard errors leave that out.", "A stack has a gap if r²SCAN gives it over 0.3 eV at its one k-point. The others are averaged in, and the mean is unsound if they are the majority.", "By our own rule, a cell is partly crystallised if its cations' strongest Bragg peak is over half a perfect crystal's. Glassy ones have 0.15 to 0.4 of it, and some lie between.", "The hybrid's gaps of these glasses can miss those of real films by about 2 eV either way. Silica's is 9.9 eV against a measured 8.9 (Afanas'ev and Stesmans, 2000)."], "against_photoemission": "This very pair wasn't compared. In the check's Ta₂O₅ on Si, the barrier for holes is 0.53 eV above one group's measured value. Nitrogen moves the valence edge, and this design may miss by another amount.", "this_stack": {"electron_barrier_ev": 0.524, "hole_barrier_ev": 2.486, "r2scan_gap_at_one_k_point_ev": 0.894}, "mean_of_all_stacks": {"electron_barrier_ev": 0.299, "hole_barrier_ev": 2.713, "percent_with_a_gap": 70.0}, "partly_crystallised": false, "strongest_bragg_peak_of_the_cations": 0.276, "mean_atom_of_the_channel_faces": {"bonds_to_insulator_anions": 2.0, "bonds_to_insulator_cations": 0.0, "bonds_along_the_face": 0.0, "share_with_under_four_bonds": 0.0}, "largest_force_left_ev_angstrom": 0.379, "quench_ps": 13.8, "structure_from_learned_potential": {"lattice_angstrom": [[10.88, 0.0, 0.0], [0.0, 10.88, 0.0], [0.0, 0.0, 30.184]], "sites_fractional": [["Si", 0.0088, 0.9972, 0.4498], ["Si", 0.2094, 0.2135, 0.4569], ["Si", 0.977, 0.4735, 0.4498], ["Si", 0.3048, 0.7688, 0.4583], ["Si", 0.4944, 0.9911, 0.4489], ["Si", 0.765, 0.277, 0.4475], ["Si", 0.5106, 0.5087, 0.4473], ["Si", 0.7169, 0.7108, 0.4488], ["Si", 0.1194, 0.3626, 0.4075], ["Si", 0.3683, 0.1263, 0.409], ["Si", 0.1341, 0.8603, 0.4111], ["Si", 0.3752, 0.6243, 0.4046], ["Si", 0.6221, 0.3737, 0.4022], ["Si", 0.8733, 0.1211, 0.4069], ["Si", 0.6255, 0.8696, 0.4055], ["Si", 0.8699, 0.6155, 0.4051], ["Si", 0.9961, 0.2459, 0.3603], ["Si", 0.2477, 0.9958, 0.363], ["Si", 0.0007, 0.7463, 0.3631], ["Si", 0.245, 0.4956, 0.3626], ["Si", 0.4934, 0.246, 0.3611], ["Si", 0.7493, 0.9976, 0.3612], ["Si", 0.4991, 0.749, 0.3595], ["Si", 0.7478, 0.4978, 0.3583], ["Si", 0.125, 0.125, 0.3154], ["Si", 0.375, 0.375, 0.3154], ["Si", 0.125, 0.625, 0.3154], ["Si", 0.375, 0.875, 0.3154], ["Si", 0.625, 0.125, 0.3154], ["Si", 0.875, 0.375, 0.3154], ["Si", 0.625, 0.625, 0.3154], ["Si", 0.875, 0.875, 0.3154], ["Si", 0.0, 0.0, 0.2703], ["Si", 0.25, 0.25, 0.2703], ["Si", 0.0, 0.5, 0.2703], ["Si", 0.25, 0.75, 0.2703], ["Si", 0.5, 0.0, 0.2703], ["Si", 0.75, 0.25, 0.2703], ["Si", 0.5, 0.5, 0.2703], ["Si", 0.75, 0.75, 0.2703], ["Si", 0.125, 0.375, 0.2253], ["Si", 0.375, 0.125, 0.2253], ["Si", 0.125, 0.875, 0.2253], ["Si", 0.375, 0.625, 0.2253], ["Si", 0.625, 0.375, 0.2253], ["Si", 0.875, 0.125, 0.2253], ["Si", 0.625, 0.875, 0.2253], ["Si", 0.875, 0.625, 0.2253], ["Si", 0.0, 0.25, 0.1802], ["Si", 0.25, 0.0, 0.1802], ["Si", 0.0, 0.75, 0.1802], ["Si", 0.25, 0.5, 0.1802], ["Si", 0.5, 0.25, 0.1802], ["Si", 0.75, 0.0, 0.1802], ["Si", 0.5, 0.75, 0.1802], ["Si", 0.75, 0.5, 0.1802], ["Si", 0.125, 0.125, 0.1352], ["Si", 0.375, 0.375, 0.1352], ["Si", 0.125, 0.625, 0.1352], ["Si", 0.375, 0.875, 0.1352], ["Si", 0.625, 0.125, 0.1352], ["Si", 0.875, 0.375, 0.1352], ["Si", 0.625, 0.625, 0.1352], ["Si", 0.875, 0.875, 0.1352], ["Si", 0.0003, 0.0031, 0.0889], ["Si", 0.2518, 0.248, 0.0879], ["Si", 0.009, 0.498, 0.0875], ["Si", 0.2419, 0.7567, 0.0896], ["Si", 0.5017, 0.0025, 0.0879], ["Si", 0.7549, 0.2423, 0.0925], ["Si", 0.4931, 0.5114, 0.093], ["Si", 0.7481, 0.7477, 0.0899], ["Si", 0.1379, 0.3725, 0.0385], ["Si", 0.3871, 0.137, 0.041], ["Si", 0.1272, 0.887, 0.0414], ["Si", 0.3669, 0.6319, 0.0462], ["Si", 0.6298, 0.3827, 0.0583], ["Si", 0.8724, 0.1219, 0.0426], ["Si", 0.6197, 0.866, 0.043], ["Si", 0.8812, 0.6301, 0.0456], ["Si", 0.9763, 0.271, 0.9983], ["Si", 0.2763, 0.9965, 0.9958], ["Si", 0.9783, 0.7771, 0.9992], ["Si", 0.2973, 0.4812, 0.9966], ["Si", 0.5062, 0.3008, 0.0048], ["Si", 0.7626, 0.9707, 0.9999], ["Si", 0.4635, 0.7707, 0.9973], ["Si", 0.7676, 0.4755, 0.011], ["N", 0.3426, 0.7939, 0.5979], ["O", 0.8798, 0.4905, 0.5538], ["O", 0.3705, 0.8828, 0.9826], ["N", 0.5403, 0.5851, 0.5996], ["O", 0.0023, 0.2243, 0.9459], ["O", 0.87, 0.1981, 0.637], ["Ta", 0.0395, 0.798, 0.6103], ["O", 0.8852, 0.3078, 0.7208], ["N", 0.7852, 0.3226, 0.9002], ["N", 0.537, 0.1776, 0.8895], ["Si", 0.9157, 0.2285, 0.8989], ["N", 0.6755, 0.5853, 0.8864], ["Ta", 0.9841, 0.6557, 0.782], ["O", 0.2748, 0.2963, 0.9075], ["O", 0.2994, 0.5562, 0.6658], ["Ta", 0.1232, 0.6141, 0.913], ["Ta", 0.8147, 0.487, 0.8811], ["O", 0.5737, 0.0573, 0.488], ["Si", 0.0412, 0.4236, 0.8591], ["Ta", 0.8266, 0.3234, 0.5381], ["Ta", 0.5016, 0.3262, 0.7024], ["O", 0.4453, 0.447, 0.4909], ["O", 0.2671, 0.9087, 0.8139], ["O", 0.1007, 0.4268, 0.5708], ["O", 0.9378, 0.7295, 0.6569], ["O", 0.772, 0.7486, 0.4963], ["O", 0.0545, 0.5544, 0.4875], ["N", 0.9642, 0.2137, 0.5539], ["O", 0.3221, 0.528, 0.5666], ["Ta", 0.0236, 0.579, 0.549], ["O", 0.3194, 0.1069, 0.7671], ["N", 0.4207, 0.0311, 0.653], ["N", 0.2356, 0.272, 0.509], ["N", 0.3692, 0.5857, 0.7609], ["O", 0.5548, 0.7992, 0.5433], ["O", 0.1525, 0.7006, 0.7925], ["Ta", 0.6789, 0.169, 0.9227], ["Ta", 0.9201, 0.4614, 0.6957], ["Ta", 0.6104, 0.1333, 0.7829], ["O", 0.6897, 0.253, 0.4956], ["N", 0.3033, 0.1265, 0.8537], ["O", 0.8701, 0.3763, 0.9934], ["Si", 0.8588, 0.8405, 0.5239], ["N", 0.4327, 0.4189, 0.979], ["Ta", 0.953, 0.1248, 0.7741], ["O", 0.4916, 0.6915, 0.9515], ["O", 0.5358, 0.2976, 0.6419], ["O", 0.9638, 0.7941, 0.7446], ["Ta", 0.1162, 0.124, 0.5419], ["Ta", 0.5684, 0.9342, 0.681], ["O", 0.0994, 0.9925, 0.8788], ["Ta", 0.4194, 0.279, 0.8642], ["O", 0.6822, 0.5152, 0.9694], ["Ta", 0.6277, 0.4633, 0.6261], ["O", 0.2712, 0.0836, 0.5744], ["N", 0.1118, 0.0934, 0.477], ["Ta", 0.2283, 0.5252, 0.7909], ["N", 0.3061, 0.3155, 0.6064], ["Si", 0.6031, 0.1446, 0.5319], ["O", 0.7369, 0.1609, 0.5608], ["N", 0.4315, 0.7998, 0.6926], ["Ta", 0.4018, 0.1639, 0.6025], ["O", 0.2361, 0.5502, 0.9527], ["O", 0.677, 0.068, 0.66], ["Ta", 0.7876, 0.1688, 0.6898], ["Ta", 0.4245, 0.6878, 0.5609], ["Ta", 0.8797, 0.0638, 0.589], ["O", 0.3184, 0.7028, 0.5062], ["Ta", 0.3197, 0.8812, 0.65], ["N", 0.1683, 0.5135, 0.8543], ["O", 0.5083, 0.2645, 0.806], ["N", 0.7741, 0.9286, 0.5592], ["O", 0.8712, 0.8749, 0.9843], ["O", 0.6966, 0.3824, 0.5775], ["O", 0.2254, 0.0682, 0.9523], ["O", 0.6189, 0.2535, 0.9727], ["N", 0.4852, 0.2405, 0.5495], ["O", 0.6865, 0.0199, 0.9571], ["O", 0.9206, 0.481, 0.8262], ["Si", 0.3516, 0.031, 0.8127], ["O", 0.6105, 0.6117, 0.4639], ["O", 0.9024, 0.9502, 0.6397], ["O", 0.1467, 0.884, 0.6553], ["N", 0.0332, 0.2633, 0.8622], ["O", 0.8379, 0.1027, 0.8964], ["O", 0.1792, 0.7557, 0.8829], ["O", 0.2689, 0.3459, 0.7974], ["O", 0.0363, 0.714, 0.9552], ["O", 0.5889, 0.0094, 0.7385], ["O", 0.0144, 0.9905, 0.7995], ["O", 0.7813, 0.143, 0.7985], ["O", 0.96, 0.7512, 0.834], ["O", 0.3322, 0.2942, 0.7175], ["Ta", 0.2018, 0.471, 0.6189], ["O", 0.4654, 0.442, 0.8853], ["Ta", 0.1816, 0.1536, 0.8977], ["N", 0.8728, 0.3712, 0.4742], ["O", 0.0683, 0.4471, 0.6629], ["O", 0.0856, 0.5051, 0.7565], ["O", 0.5491, 0.0353, 0.5703], ["N", 0.0378, 0.9852, 0.5714], ["Ta", 0.3586, 0.3654, 0.5384], ["Si", 0.252, 0.2381, 0.7595], ["Si", 0.6238, 0.9015, 0.5739], ["O", 0.1034, 0.2103, 0.7567], ["O", 0.7174, 0.8312, 0.7031], ["O", 0.7943, 0.4829, 0.6551], ["N", 0.8885, 0.0476, 0.7216], ["N", 0.5508, 0.4928, 0.6945], ["N", 0.1228, 0.6459, 0.602], ["Ta", 0.4202, 0.6177, 0.7031], ["O", 0.8714, 0.5754, 0.7388], ["N", 0.6368, 0.2396, 0.7275], ["O", 0.3902, 0.8917, 0.4647], ["O", 0.9246, 0.9258, 0.4862], ["Ta", 0.5515, 0.5404, 0.9282], ["Ta", 0.8788, 0.8613, 0.6948], ["Ta", 0.1126, 0.863, 0.8392], ["N", 0.9793, 0.5013, 0.9078], ["N", 0.9572, 0.7505, 0.5532], ["O", 0.6139, 0.8589, 0.625], ["O", 0.5, 0.0185, 0.8147]]}, "structure_after_r2scan": {"lattice_angstrom": [[10.88, 0.0, 0.0], [0.0, 10.88, 0.0], [0.0, 0.0, 30.184]], "sites_fractional": [["Si", 0.0051, 0.006, 0.4507], ["Si", 0.2038, 0.2218, 0.4576], ["Si", 0.9685, 0.4779, 0.4498], ["Si", 0.2975, 0.7773, 0.4572], ["Si", 0.4888, 0.9968, 0.4476], ["Si", 0.7587, 0.2815, 0.4474], ["Si", 0.5085, 0.515, 0.4465], ["Si", 0.7142, 0.7167, 0.4478], ["Si", 0.1141, 0.3673, 0.4081], ["Si", 0.3624, 0.1319, 0.4091], ["Si", 0.1299, 0.8673, 0.4118], ["Si", 0.3706, 0.6299, 0.4053], ["Si", 0.6176, 0.3769, 0.4019], ["Si", 0.8687, 0.1254, 0.4075], ["Si", 0.6218, 0.8745, 0.4053], ["Si", 0.867, 0.6208, 0.4046], ["Si", 0.9949, 0.2466, 0.3603], ["Si", 0.247, 0.9972, 0.3626], ["Si", 0.0013, 0.7489, 0.3628], ["Si", 0.2445, 0.4967, 0.3626], ["Si", 0.4922, 0.2463, 0.3607], ["Si", 0.7491, 0.9986, 0.361], ["Si", 0.4987, 0.7494, 0.3595], ["Si", 0.7473, 0.4986, 0.3582], ["Si", 0.125, 0.125, 0.3154], ["Si", 0.375, 0.375, 0.3154], ["Si", 0.125, 0.625, 0.3154], ["Si", 0.375, 0.875, 0.3154], ["Si", 0.625, 0.125, 0.3154], ["Si", 0.875, 0.375, 0.3154], ["Si", 0.625, 0.625, 0.3154], ["Si", 0.875, 0.875, 0.3154], ["Si", 0.0, 0.0, 0.2703], ["Si", 0.25, 0.25, 0.2703], ["Si", 0.0, 0.5, 0.2703], ["Si", 0.25, 0.75, 0.2703], ["Si", 0.5, 0.0, 0.2703], ["Si", 0.75, 0.25, 0.2703], ["Si", 0.5, 0.5, 0.2703], ["Si", 0.75, 0.75, 0.2703], ["Si", 0.125, 0.375, 0.2253], ["Si", 0.375, 0.125, 0.2253], ["Si", 0.125, 0.875, 0.2253], ["Si", 0.375, 0.625, 0.2253], ["Si", 0.625, 0.375, 0.2253], ["Si", 0.875, 0.125, 0.2253], ["Si", 0.625, 0.875, 0.2253], ["Si", 0.875, 0.625, 0.2253], ["Si", 0.0, 0.25, 0.1802], ["Si", 0.25, 0.0, 0.1802], ["Si", 0.0, 0.75, 0.1802], ["Si", 0.25, 0.5, 0.1802], ["Si", 0.5, 0.25, 0.1802], ["Si", 0.75, 0.0, 0.1802], ["Si", 0.5, 0.75, 0.1802], ["Si", 0.75, 0.5, 0.1802], ["Si", 0.125, 0.125, 0.1352], ["Si", 0.375, 0.375, 0.1352], ["Si", 0.125, 0.625, 0.1352], ["Si", 0.375, 0.875, 0.1352], ["Si", 0.625, 0.125, 0.1352], ["Si", 0.875, 0.375, 0.1352], ["Si", 0.625, 0.625, 0.1352], ["Si", 0.875, 0.875, 0.1352], ["Si", 0.0022, 0.0006, 0.0898], ["Si", 0.2551, 0.2461, 0.0878], ["Si", 0.0099, 0.497, 0.0873], ["Si", 0.2454, 0.7539, 0.0902], ["Si", 0.5026, 0.0019, 0.0875], ["Si", 0.7553, 0.2431, 0.092], ["Si", 0.4996, 0.5042, 0.0918], ["Si", 0.7488, 0.7469, 0.0897], ["Si", 0.1445, 0.3737, 0.0385], ["Si", 0.3881, 0.1348, 0.0391], ["Si", 0.131, 0.8854, 0.0429], ["Si", 0.3739, 0.6308, 0.0472], ["Si", 0.631, 0.3752, 0.0525], ["Si", 0.8742, 0.1192, 0.0439], ["Si", 0.6232, 0.8673, 0.0425], ["Si", 0.8813, 0.6289, 0.0449], ["Si", 0.9838, 0.2653, 0.002], ["Si", 0.2793, 0.9884, 0.9962], ["Si", 0.9821, 0.7792, 0.0016], ["Si", 0.3049, 0.4857, 0.9967], ["Si", 0.5063, 0.2922, 0.9987], ["Si", 0.7675, 0.9712, 0.9994], ["Si", 0.4703, 0.7671, 0.9979], ["Si", 0.7749, 0.4718, 0.0084], ["N", 0.3351, 0.8105, 0.5976], ["O", 0.8669, 0.5018, 0.552], ["O", 0.3747, 0.876, 0.982], ["N", 0.5254, 0.5985, 0.6017], ["O", 0.0109, 0.2141, 0.9503], ["O", 0.851, 0.19, 0.6412], ["Ta", 0.0282, 0.8056, 0.6115], ["O", 0.8551, 0.3131, 0.7174], ["N", 0.7973, 0.314, 0.9039], ["N", 0.58, 0.1576, 0.8665], ["Si", 0.9305, 0.2255, 0.9028], ["N", 0.6679, 0.5725, 0.882], ["Ta", 0.9553, 0.6658, 0.7829], ["O", 0.3118, 0.2694, 0.9141], ["O", 0.2827, 0.5741, 0.6657], ["Ta", 0.1304, 0.6214, 0.9153], ["Ta", 0.8141, 0.4868, 0.8925], ["O", 0.5656, 0.0659, 0.4869], ["Si", 0.0432, 0.4309, 0.8644], ["Ta", 0.8097, 0.3343, 0.539], ["Ta", 0.4792, 0.3397, 0.7023], ["O", 0.443, 0.4575, 0.4912], ["O", 0.2491, 0.9133, 0.8098], ["O", 0.0857, 0.4359, 0.5715], ["O", 0.9336, 0.7315, 0.6594], ["O", 0.7685, 0.756, 0.4953], ["O", 0.0446, 0.5622, 0.4871], ["N", 0.947, 0.2255, 0.5556], ["O", 0.3066, 0.5403, 0.566], ["Ta", 0.0117, 0.5875, 0.5481], ["O", 0.2758, 0.115, 0.7632], ["N", 0.4108, 0.0446, 0.653], ["N", 0.229, 0.2864, 0.5089], ["N", 0.3476, 0.5963, 0.7596], ["O", 0.5444, 0.8032, 0.5422], ["O", 0.1274, 0.7077, 0.7933], ["Ta", 0.6914, 0.1575, 0.9151], ["Ta", 0.9024, 0.4699, 0.6994], ["Ta", 0.5957, 0.1469, 0.7848], ["O", 0.6797, 0.2609, 0.4956], ["N", 0.307, 0.1301, 0.851], ["O", 0.8786, 0.3706, 0.9947], ["Si", 0.851, 0.85, 0.5237], ["N", 0.4424, 0.4257, 0.9789], ["Ta", 0.936, 0.127, 0.77], ["O", 0.5062, 0.6866, 0.9526], ["O", 0.5233, 0.3101, 0.6429], ["O", 0.9444, 0.8006, 0.7448], ["Ta", 0.1026, 0.1378, 0.5436], ["Ta", 0.5616, 0.9432, 0.6792], ["O", 0.1006, 0.0032, 0.8767], ["Ta", 0.438, 0.2626, 0.8642], ["O", 0.712, 0.5029, 0.9592], ["Ta", 0.6151, 0.4786, 0.6284], ["O", 0.2559, 0.0991, 0.5767], ["N", 0.1037, 0.1055, 0.4785], ["Ta", 0.2049, 0.5367, 0.7892], ["N", 0.2964, 0.3316, 0.6067], ["Si", 0.5899, 0.1523, 0.5315], ["O", 0.7208, 0.1733, 0.5621], ["N", 0.4212, 0.8172, 0.692], ["Ta", 0.3903, 0.1794, 0.603], ["O", 0.2517, 0.5558, 0.9518], ["O", 0.6527, 0.0823, 0.6524], ["Ta", 0.7543, 0.1653, 0.6927], ["Ta", 0.41, 0.6984, 0.5609], ["Ta", 0.8626, 0.0747, 0.5897], ["O", 0.3048, 0.7141, 0.5062], ["Ta", 0.3081, 0.8982, 0.6497], ["N", 0.1677, 0.5211, 0.8545], ["O", 0.4755, 0.2752, 0.801], ["N", 0.7613, 0.9392, 0.5574], ["O", 0.8762, 0.8752, 0.984], ["O", 0.6847, 0.3968, 0.5798], ["O", 0.2276, 0.0538, 0.9512], ["O", 0.5894, 0.2441, 0.9561], ["N", 0.4732, 0.2496, 0.5496], ["O", 0.695, 0.0202, 0.9552], ["O", 0.9153, 0.4768, 0.8355], ["Si", 0.328, 0.039, 0.8056], ["O", 0.6113, 0.6147, 0.463], ["O", 0.8855, 0.9458, 0.6374], ["O", 0.1348, 0.8967, 0.6546], ["N", 0.051, 0.2721, 0.87], ["O", 0.8559, 0.0982, 0.8955], ["O", 0.1666, 0.7644, 0.8814], ["O", 0.2292, 0.3604, 0.7878], ["O", 0.0487, 0.7199, 0.9583], ["O", 0.6211, 0.0327, 0.7337], ["O", 0.0039, 0.999, 0.7979], ["O", 0.7737, 0.1593, 0.7953], ["O", 0.9388, 0.7662, 0.8342], ["O", 0.3075, 0.2984, 0.7116], ["Ta", 0.1818, 0.4816, 0.6206], ["O", 0.4722, 0.4271, 0.8849], ["Ta", 0.1919, 0.1523, 0.8992], ["N", 0.864, 0.3764, 0.4744], ["O", 0.0503, 0.4538, 0.664], ["O", 0.0559, 0.522, 0.7542], ["O", 0.5356, 0.0408, 0.5681], ["N", 0.0245, 0.9995, 0.5717], ["Ta", 0.3506, 0.3807, 0.5379], ["Si", 0.2199, 0.249, 0.7524], ["Si", 0.6112, 0.9088, 0.572], ["O", 0.0722, 0.224, 0.7477], ["O", 0.7007, 0.829, 0.7001], ["O", 0.7809, 0.5029, 0.6579], ["N", 0.8718, 0.0455, 0.7192], ["N", 0.5314, 0.5061, 0.6949], ["N", 0.111, 0.6528, 0.6028], ["Ta", 0.4038, 0.633, 0.7028], ["O", 0.8395, 0.5779, 0.7444], ["N", 0.612, 0.2564, 0.7297], ["O", 0.3865, 0.8974, 0.4647], ["O", 0.922, 0.9339, 0.4871], ["Ta", 0.5525, 0.5319, 0.9278], ["Ta", 0.8625, 0.8638, 0.6933], ["Ta", 0.0985, 0.8696, 0.8382], ["N", 0.9899, 0.5091, 0.9135], ["N", 0.9469, 0.7602, 0.5546], ["O", 0.601, 0.8683, 0.6237], ["O", 0.4743, 0.021, 0.7979]]}, "definitions": "The barrier for holes is the channel's valence edge less the insulator's, and that for electrons is the insulator's conduction edge less the channel's. By our own rule, the glass's valence edge passes over one filled level for every 20 anions, which in oxides usually puts it 0.2 to 0.7 eV under the highest, and with nitrogen can put it further. Its conduction edge passes over up to as many empty levels that are spread over fewer than ten atoms.", "run_times": ["r²SCAN and HSE06 on the channel's crystal in our DFT code (8 atoms): 26 s on 16 vCPUs (Intel Xeon).", "melt, quench and vibrations of the glass with PET-MAD, 6 runs (108 atoms): 2,252 to 3,412 s each on 4 vCPUs (AMD EPYC).", "r²SCAN relaxation of the glass in our DFT code, 6 runs (108 atoms): 176 to 829 s each on 16 vCPUs (AMD EPYC, Intel Xeon).", "levels of the glass in our DFT code, once with HSE06 and twice with dielectric-dependent PBE0, 6 runs (108 atoms): 204 to 554 s each on 16 vCPUs (AMD EPYC, Intel Xeon).", "melt and quench of the insulator on the channel with PET-MAD, 10 runs (210 atoms): 509 to 2,098 s each on 16 vCPUs (AMD EPYC, Intel Xeon).", "r²SCAN relaxation of the stack in our DFT code, 10 runs (210 atoms): 79 to 301 s each on 16 vCPUs (AMD EPYC, Intel Xeon)."]}